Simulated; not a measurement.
{"formula": "AlIrCl6", "space_group": "C2", "property": "band gap", "method": {"name": "HSE06, without phonons or spin–orbit coupling, but for the values that name the coupling", "program": "dft", "known_error": "We have no test on such crystals, and in our tests on nine compounds of Pd, Pt or Ir without moments, none an oxide, fluoride or chloride, HSE06 missed the measured gap by 0.3 eV on average, either way."}, "notes": ["If this gap lies between the filled and the empty d levels of Ir, excitations within that shell can absorb light far below it.", "The change that spin–orbit coupling makes to the gap is from HSE06 made self-consistent with it.", "Coordinates of k are in the reciprocal axes of the conventional cell."], "values": {"band_gap_eV": 3.75, "gap_type": "indirect", "valence_top_at": "zone-boundary point k = (0, 1, 0)", "conduction_bottom_at": "zone-boundary point k = (0.5, 0.5, 0)", "least_direct_gap_eV": 3.8, "least_direct_gap_at": "zone-boundary point k = (0.5, 0.5, 0)", "band_gap_with_spin_orbit_eV": 3.72, "gap_type_with_spin_orbit": "indirect, but nearly direct", "least_direct_gap_with_spin_orbit_eV": 3.74}, "structure": {"cell": {"a": 5.955, "b": 10.309, "c": 6.052, "beta": 108.43}, "sites": [["Al", "2a", 0, 0, 0], ["Ir", "2a", 0, 0.3332, 0], ["Cl", "4c", 0.2205, 0.1652, 0.2309], ["Cl", "4c", 0.2485, 0.9913, 0.7712], ["Cl", "4c", 0.2476, 0.8436, 0.2292]], "relaxed_in": "r²SCAN+rVV10", "starting_structure": "a calculated one from the Open Quantum Materials Database"}, "ground_state": {"method": "r²SCAN+rVV10", "program": "dft", "energy_above_hull_meV_per_atom": 0, "band_gap_eV": 2.54, "band_gap_with_spin_orbit_eV": 2.49, "magnetic_order": "none"}, "run_times": {"this_property": ["HSE06 single point with band energies, 2 runs (8 atoms): 9 s (3×3×3 k-mesh, bands at 3 k-points) and 16 s (63 k-points, bands at 9 k-points) on 16 vCPUs (AMD EPYC).", "HSE06+SOC single point with band energies (8 atoms, 3×3×3 k-mesh, bands at 3 k-points): 53 s on 16 vCPUs (AMD EPYC).", "Together these used 21 vCPU-minutes."]}}